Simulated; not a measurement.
{"formula": "Ti3Cu3O", "space_group": "Fd-3m", "property": "surface energy and work function", "of": {"face": "(1 0 0)", "termination": "half a plane of Cu2O2, with 2 Cu at 0.46 Å beneath it as cut"}, "method": {"name": "r²SCAN on a slab", "program": "dft", "known_error": "In our r²SCAN tests on four faces of Fe and Ni, work functions were 0.25 to 1.0 eV too low, and Fe's mean surface energy matched measurement; other magnets' are untested."}, "notes": ["Those differ slightly, which adds to the error of any difference between the runs, and can by itself fail a check.", "The slab was started in the crystal's magnetic order, and no other was tried at the face.", "The surface stress is rough: in our test on one face of a metal, it went from 0.8 to 1.9 N/m with the mesh and the thickness.", "The cut leaves half of one plane on each side, and a face that ends in a whole plane can have very different values.", "The cut breaks 28.9 Ti–Cu (2.64 to 2.89 Å), 19.2 Ti–Ti (2.94 to 2.97 Å), 9.6 Cu–Cu (2.42 Å) and 9.6 Ti–O (2.09 Å) bonds per nm², for the two new faces together.", "The slab is bare and stoichiometric. A learned potential (PET-OMat) chose its cut and starting positions, from which r²SCAN relaxed it. A reconstruction may have been missed, and no other thickness was tried.", "The remaining notes are on the crystal's structure and ground state.", "r²SCAN binds monovalent Cu in oxides too weakly against divalent Cu and the metal, by about 0.1 eV for each Cu atom in our test against measurement. So it makes Cu₂O unstable against CuO and Cu, though the real one is stable."], "caution": "Some of these results are doubtful; see the notes after them.", "values": {"surface_energy_J_per_m2": 2.07, "work_function_eV": 4.29, "tensile_surface_stress_averaged_over_directions_N_per_m": 1.3, "outer_atoms_move_out_from_slab_middle_A": {"Cu": -0.2, "O": -0.3}}, "structure": {"origin_choice": 2, "cell": {"a": 11.167}, "sites": [["Ti", "48f", 0.4389, 0.125, 0.125], ["Cu", "16c", 0, 0, 0], ["Cu", "32e", 0.2087, 0.2087, 0.2087], ["O", "16d", 0.5, 0.5, 0.5]], "relaxed_in": "r²SCAN", "starting_structure": "a measured one from the Crystallography Open Database", "slab": {"atoms": 56, "thickness_A": 11.2, "surface_cell": {"a": 7.9, "b": 7.9, "gamma": 90.0}}}, "ground_state": {"method": "r²SCAN", "program": "dft", "energy_above_hull_meV_per_atom": 5, "magnetic_order": "ferromagnetic"}, "notes_on_the_results": {"notes": ["Another cut of this face gives 2.07 J/m², as the mean of its two sides.", "Another cut of this face, which the learned potential puts about as low or lower, wasn't calculated to the end or failed a check.", "The remaining notes are on the crystal's structure and ground state.", "DFT often gives a metal weak moments that the real one lacks, so this one's may not be real."]}, "run_times": {"this_property": ["The learned potential PET-OMat, first guess at the structure, which DFT may not use (28 atoms): 7 s on 4 vCPUs (Intel Xeon).", "The learned potential PET-OMat, screening and relaxations of candidate slabs, 3 runs (at most 96 atoms): from 43 s to 49 s (both of those: 1 face) on 16 vCPUs (Intel Xeon), summing to 2.4 min.", "r²SCAN relaxation in a fixed cell, 2 runs (spin-polarised, cell with vacuum): 1.9 min (56 atoms, 25 k-points, 5 steps) and 7.5 min (84 atoms, 20 k-points, 6 steps) on 16 vCPUs (AMD EPYC).", "r²SCAN single point, 7 runs (spin-polarised): from 2.4 min (28 atoms, 539 k-points) to 6.5 min (84 atoms, 35 k-points, cell with vacuum) on 16 vCPUs (AMD EPYC), summing to 29 min.", "r²SCAN relaxation in a fixed cell, with its SCF unconverged (56 atoms, 25 k-points, spin-polarised, cell with vacuum): 39 min on 16 vCPUs (AMD EPYC).", "r²SCAN relaxation in a fixed cell, unfinished (56 atoms, 25 k-points, spin-polarised, cell with vacuum): 5.0 h on 32 vCPUs (AMD EPYC).", "r²SCAN relaxation in a fixed cell, 3 runs (spin-polarised, cell with vacuum): from 44 min (56 atoms, 25 k-points, 5 steps) to 5.1 h (84 atoms, 20 k-points, 6 steps) on 16 vCPUs (AMD EPYC), summing to 6.9 h.", "r²SCAN single point (84 atoms, 35 k-points, spin-polarised, cell with vacuum): 10 min on 16 vCPUs (AMD EPYC).", "Together these used 294 vCPU-hours.", "These runs were for 6 cuts of its faces together."]}}